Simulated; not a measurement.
{"formula": "Bi2MgS4", "space_group": "R-3m", "property": "refractive index and optical absorption", "method": {"name": "r²SCAN with spin–orbit coupling, by independent particles, with the shift that would give HSE06's gap without the coupling, and without excitons, local fields or phonons", "program": "dft", "known_error": "In our tests it missed 15 measured gaps of compounds of Tl, Pb or Bi by 0.4 eV on average, mostly too low, and eight refractive indices were 4% too high."}, "notes": ["Each transition is smeared by 0.1 eV, which limits how well an onset is placed.", "Local fields would lower the index and the absorption most for light polarised perpendicular to its layers. In our tests on four layered semiconductors, that index less the one within the layers was 0.2 to 0.6 too high, so a large birefringence may be half the real one, and a small one many times too small or of the wrong sign.", "The remaining notes are on the crystal's structure and ground state.", "Without spin–orbit coupling, the gap in r²SCAN+rVV10 of a compound of Pb, Bi or Po can be far wider than the real one, as it is in PbTe and Bi₂Te₃.", "With spin–orbit coupling a gap in r²SCAN+rVV10 is usually too narrow, so it needn't be nearer the real one than the gap without."], "caution": "Some of these results are doubtful; see the notes after them.", "structure": {"cell": {"a": 3.925, "c": 37.413}, "sites": [["Mg", "3a", 0, 0, 0], ["Bi", "6c", 0, 0, 0.4225], ["S", "6c", 0, 0, 0.1285], ["S", "6c", 0, 0, 0.2963]], "relaxed_in": "r²SCAN+rVV10", "starting_structure": "a guess, made by putting other elements into a structure that a learned potential had relaxed, and scaling its cell"}, "values": {"refractive_index_at_long_wavelengths": 3.29, "electronic_permittivity": 10.8, "refractive_index_at_589_nm": 3.84, "refractive_index_at_589_nm_by_polarisation": {"across c": 3.91, "along c": 3.72}, "birefringence_at_long_wavelengths": 0.163, "birefringence_at_589_nm": 0.184, "abbe_number": null, "onset_of_direct_absorption_at_1_per_μm_eV": 1.2, "onset_above_band_gap_eV": 0.12, "onset_of_direct_absorption_at_10_per_μm_eV": 2.02, "direct_absorption_at_589_nm_per_μm": 12, "efficiency_of_an_ideal_solar_cell_0.5_μm_thick_by_direct_absorption_percent": 28.8}, "ground_state": {"method": "r²SCAN+rVV10", "program": "dft", "energy_above_hull_meV_per_atom": 48, "magnetic_order": "none"}, "notes_on_the_results": {"notes": ["Every transition is moved up by 0.23 eV, which without the coupling would make the least direct gap 1.76 eV, as in HSE06. The coupling narrows r²SCAN's least direct gap by 0.68 eV, to 0.85 eV, which the shift makes 1.08 eV. It narrows r²SCAN's band gap by 0.68 eV, and the same change turns the 1.76 eV in HSE06 into 1.08 eV.", "The polarisations' onsets lie close together: their spread, from where one reaches 1 per μm to where all do, is 0.02 eV.", "Up to 8 eV, the mean ε₂, smoothed by 0.1 eV, has peaks of 14 at 3.6 eV and 15 at 4.9 eV.", "Light of 589 nm lies above the direct gap, so the index there is the real part of a complex one, which we haven't tested and which can change fast with the wavelength. The mean index rises by 0.0744 from 656 to 486 nm, for an Abbe number of 38.2, which doesn't count, since the crystal absorbs at or near those wavelengths.", "Sunlight (AM1.5G) offers 44.5 mA/cm² above the band gap of 1.08 eV, of which a film 500 nm thick on a mirror, with no reflection at its front, absorbs 39.7. With only the radiative loss of a perfect absorber with that gap, a film's efficiency would be 28.8%.", "Without the coupling, by the same functional and shift, absorption would reach 1 per μm at 2.30 eV, which is 0.54 eV above its band gap of 1.76 eV; the spread between polarisations would be 0.42 eV; at 589 nm the absorption would be 0.53 per μm and the index 3.53; a film's efficiency would be 16.6%.", "The remaining notes are on the crystal's structure and ground state.", "Another structure of this formula, one from OQMD in space group C2/m, lies 48 meV per atom below the crystal."]}, "run_times": {"this_property": ["r²SCAN single point, 2 runs (7 atoms): 5 s (64 k-points) and 8 s (256 k-points) on 4 vCPUs (AMD EPYC).", "r²SCAN single point with band energies, 2 runs (7 atoms, 64 k-points): 5 s (bands at 3 k-points) and 7 s (bands at 48 k-points) on 4 vCPUs (AMD EPYC).", "HSE06 single point with band energies (7 atoms, 98 k-points, bands at 2 k-points): 13 s on 16 vCPUs (AMD EPYC).", "r²SCAN+SOC single point with band energies (7 atoms, 64 k-points, with a search for the band edges over many further k-points): 11 s on 16 vCPUs (AMD EPYC).", "r²SCAN+SOC single point with independent-particle optics (7 atoms, 169 k-points, 10,816-point k-mesh for the optics, 128 bands): 6.0 min on 16 vCPUs (AMD EPYC).", "r²SCAN single point with independent-particle optics (7 atoms, 169 k-points, 10,816-point k-mesh for the optics, 64 bands): 42 s on 16 vCPUs (AMD EPYC).", "r²SCAN single point with independent-particle optics (7 atoms, 98 k-points, 64 bands, k·p interpolation between the k-points): 17 s on 4 vCPUs (AMD EPYC).", "Together these used 2.0 vCPU-hours."]}}